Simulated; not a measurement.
{"material": "amorphous Si₆₆Ba₁₈Al₁₆ oxynitride with 59% N", "nominal_atomic_percent": {"Al": 6.83, "Ba": 7.68, "N": 33.83, "O": 23.51, "Si": 28.16}, "how_its_cells_were_made": "The learned potential PET-MAD-S 1.6 cooled 6 melts of about 102 atoms (starting temperature 3900 to 4300 K) at 85 to 95 K/ps, with its pressure corrected to DFT's, to 45% of their starting temperature, and then to 300 K in a few ps. VASP, in r²SCAN+rVV10 without spin, then relaxed each glass's atoms and volume at 0 K. Springs kept the hot anions from pairing. So fast a quench leaves more disorder than a real glass has, and the composition may really crystallise or unmix.", "cell": "Number 1 of 6. One cell's values scatter about the glass's.", "atoms_in_the_cell": {"Al": 7, "Ba": 8, "N": 35, "O": 24, "Si": 29}, "structure": {"method": "A learned potential's quench, last relaxed in r²SCAN+rVV10 by our DFT code.", "cubic_cell_side_angstrom": 11.067, "positions_angstrom": {"Al": [[10.49, 2.51, 2.56], [4.64, 6.89, 3.72], [2.81, 5.75, 1.47], [4.0, 8.39, 0.78], [9.67, 6.54, 1.57], [4.51, 2.79, 2.03], [4.8, 6.61, 7.25]], "Ba": [[1.34, 7.66, 9.2], [4.88, 10.91, 3.99], [3.73, 0.94, 9.24], [5.99, 5.26, 0.13], [10.99, 3.5, 6.6], [8.04, 5.04, 4.56], [10.47, 4.16, 10.32], [9.55, 10.43, 1.08]], "N": [[1.66, 0.49, 1.57], [8.71, 7.69, 5.57], [1.01, 3.23, 3.16], [2.23, 8.74, 0.38], [7.14, 0.84, 7.17], [6.54, 3.96, 8.14], [9.3, 7.91, 8.43], [7.63, 1.34, 1.47], [6.35, 10.85, 10.56], [3.85, 2.45, 3.69], [1.58, 9.74, 3.19], [4.19, 3.75, 9.7], [4.41, 5.14, 4.42], [9.29, 7.85, 2.8], [10.95, 6.33, 7.09], [1.18, 0.47, 7.82], [9.34, 10.73, 8.44], [6.5, 7.55, 3.69], [1.66, 0.98, 4.72], [8.15, 8.73, 10.4], [2.03, 9.66, 6.03], [0.36, 7.95, 4.76], [10.15, 0.71, 5.99], [4.0, 8.23, 7.95], [6.17, 3.28, 2.89], [4.62, 10.66, 6.72], [1.83, 2.61, 10.58], [8.28, 5.64, 9.8], [3.99, 5.04, 7.21], [6.74, 9.31, 8.19], [2.32, 3.53, 5.68], [10.47, 0.78, 3.19], [6.01, 6.57, 8.63], [10.8, 5.28, 4.57], [5.35, 8.31, 10.61]], "O": [[8.42, 2.72, 6.74], [7.82, 6.46, 1.46], [10.01, 1.94, 8.52], [10.62, 2.13, 0.84], [7.92, 1.12, 4.12], [2.18, 5.41, 10.87], [4.19, 6.86, 1.83], [5.87, 7.19, 6.01], [9.27, 9.89, 4.28], [1.73, 5.91, 2.76], [8.93, 3.18, 2.99], [10.52, 5.04, 1.86], [2.18, 6.26, 5.7], [4.95, 2.35, 7.48], [6.76, 9.68, 5.53], [8.29, 5.7, 7.12], [0.32, 0.32, 10.32], [10.19, 7.01, 11.0], [6.17, 3.14, 5.47], [3.44, 8.12, 4.33], [3.61, 4.1, 1.22], [7.01, 9.12, 1.63], [4.9, 1.66, 0.78], [4.0, 9.85, 1.84]], "Si": [[0.99, 0.19, 6.18], [3.52, 9.47, 6.86], [6.67, 9.3, 0.01], [1.9, 8.73, 4.54], [6.29, 10.45, 6.98], [6.67, 2.57, 7.0], [0.54, 6.4, 5.54], [3.18, 4.93, 5.72], [2.9, 3.88, 10.69], [9.81, 8.35, 4.35], [8.9, 7.19, 9.97], [5.57, 8.19, 8.9], [9.4, 0.42, 4.47], [0.96, 1.46, 0.32], [2.21, 2.61, 4.31], [9.4, 6.95, 7.04], [5.11, 3.55, 4.28], [10.85, 0.5, 8.78], [7.3, 5.46, 8.41], [2.33, 9.91, 1.6], [8.39, 9.35, 8.76], [7.59, 7.79, 2.42], [6.99, 8.06, 5.28], [0.53, 4.89, 3.15], [7.59, 2.24, 2.88], [8.9, 1.14, 7.32], [6.33, 0.94, 0.59], [1.04, 0.29, 3.24], [4.79, 3.86, 8.16]]}}, "density": {"method": "The volume that VASP's r²SCAN+rVV10 gave after the learned potential's quench.", "known_error": "It was 4% from the measured density (root mean square) in 45 oxide glasses and dense films.", "g_per_cm3": 3.65}, "thermal_conductivity": {"method": "Calculated by the harmonic theory of Allen and Feldman, in r²SCAN+rVV10 without spin, by our plane-wave PAW DFT code. That relaxed the cell's atoms again at its volume, to 0.003 eV/Å, and found its force constants by perturbation theory, at 500 eV and Γ. They were interpolated to 4×4×4 wavevectors, with the long-ranged forces of the Born charges. A mode's diffusivity sums its couplings to the others by the heat flux, and we gave that sum's delta function a Gaussian's standard deviation of 1.5 meV, which is four spacings of the lower half of the modes. The modes have Bose–Einstein statistics, and the structure is frozen at every temperature. Anharmonicity, the long free paths of sound waves, any electrons' heat and a film's interfaces are left out.", "known_error": "It usually reads low, and it failed its check on films. For about 55 bulk oxide glasses at room temperature, it gave a median 0.8 of the measured value, and 0.65 to 1.1 for eight in ten. About a quarter of those were measured as diffusivities, which we multiplied by our own heat capacities. For 19 oxide and nitride films the median was 0.8 too, but that range was 0.5 to 1.6, and it predicted the changes between one laboratory's films no better than assuming none. In–Zn and In–Ga–Zn oxides read 0.45 to 0.75, and no oxide of Hf or Zr could be checked. Other temperatures are nearly unchecked, and the cold values can be much lower still, as Si₃N₄'s was at 100 K.", "at_300_k_w_per_m_k": 0.918, "along_x_y_and_z_at_300_k_w_per_m_k": [0.911, 0.861, 0.982], "by_temperature_w_per_m_k": {"100 K": 0.364, "150 K": 0.566, "200 K": 0.719, "250 K": 0.833, "300 K": 0.918, "400 K": 1.03, "500 K": 1.1, "600 K": 1.14}}, "dielectric_response": {"method": "Perturbation theory in r²SCAN+rVV10 by our DFT code, on a shifted 2×2×2 mesh, with the ions' part from the harmonic modes at Γ. One soft mode can dominate that part in a cell.", "known_error": "These weren't themselves checked against measurements. In 356 oxide cells both constants were a median 2% above those of a method in VASP, whose static constant erred by about 25% against measured oxides. That one was 1.6 to 1.8 times too high for five of nine films with much La or Zr, and only 0.4 to 0.6 of the four highest measured constants, those of Nb₂O₅, SrTa₂O₆, LaLuO₃ and a bismuth borate.", "electronic_dielectric_constant": 3.55, "static_dielectric_constant": 10.3, "mean_born_charges_e": {"Al": 2.71, "Ba": 2.75, "N": -2.35, "O": -2.04, "Si": 3.11}}, "run_times": ["r²SCAN+rVV10 relaxation, perturbation theory with a field and Allen–Feldman sums in our DFT code (103 atoms): 472 s on 16 vCPUs (AMD EPYC)."]}